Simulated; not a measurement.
{"series": "cyclo[CH2CH2CH2CH2CH]*, on the clean faces of conductors", "what_changes": "the face", "about": "These values are gathered from the members' own records, and the series may have further members that aren't given here. A pair of members is compared in the methods that have both. The methods disagree on it if two put it in opposite orders, each by more than any stated margin, and it's otherwise too close to tell if one is within that margin. Signs are counted likewise. A percentage is null where the mean size is within the margin. Agreement between methods doesn't show that they're right.", "quantities": [{"quantity": "the energy of 5 CH4(g) → cyclo[CH2CH2CH2CH2CH]* + 5.5 H2(g), in eV", "methods_and_checks": ["Plane-wave PAW DFT. rev-vdW-DF2 made the structures and vibrations, from starts that learned potentials proposed, and r²SCAN+rVV10, optB88-vdW and RPBE are single points on those structures. optB88-vdW is close kin to rev-vdW-DF2, so their agreement shows little, and RPBE has no dispersion, so it binds large fragments too weakly. A star marks what is adsorbed. Each fragment is alone in its cell on a clean face, where a film that grows is crowded and rough. Energies are electronic, with no zero-point energy unless they say so. Against 9 binding energies of H, O and small molecules on Ru, Rh and Ir, derived from measurements, the mean absolute error was 0.33 eV (29% of the mean size) in rev-vdW-DF2, 0.49 (43%) in r²SCAN+rVV10, 0.33 (29%) in optB88-vdW and 0.29 (25%) in RPBE. In rev-vdW-DF2, all of them were too strong. RPBE's error is mostly that of NH₃ and two alkanes, which it binds too weakly or not at all. In rev-vdW-DF2, 7 differences between them of over 0.2 eV (0.61 on average) were 25% off, and 100% had the right sign. So rev-vdW-DF2 missed our pass mark (0.2 eV and 25%, with differences under 50% off and 85% right in sign). Trends between faces are barely tested. No measured case had a halogen, a precursor or a large ligand, or was on Mo or a compound."], "members": [{"member": "Al₃Sc(111)", "rev-vdW-DF2": 3.53, "r²SCAN+rVV10": 4.02, "optB88-vdW": 3.52, "RPBE": 5.06}, {"member": "Al₃Ta(110)", "rev-vdW-DF2": 3.55, "r²SCAN+rVV10": 4.13, "optB88-vdW": 3.47, "RPBE": 4.93}, {"member": "Al₃Ti(110)", "rev-vdW-DF2": 3.76, "r²SCAN+rVV10": 4.33, "optB88-vdW": 3.68, "RPBE": 5.12}, {"member": "C49-TiSi₂(021)", "rev-vdW-DF2": 2.99, "r²SCAN+rVV10": 3.4, "optB88-vdW": 2.98, "RPBE": 4.56}, {"member": "C54-TiSi₂(111)", "rev-vdW-DF2": 3.38, "r²SCAN+rVV10": 3.84, "optB88-vdW": 3.38, "RPBE": 4.83}, {"member": "C54-TiSi₂(131)", "rev-vdW-DF2": 3.03, "r²SCAN+rVV10": 3.47, "optB88-vdW": 3.04, "RPBE": 4.85}, {"member": "Co(0001)", "rev-vdW-DF2": 3.49, "r²SCAN+rVV10": 3.81, "optB88-vdW": 3.6, "RPBE": 5.47}, {"member": "CoAl(110)", "rev-vdW-DF2": 3.55, "r²SCAN+rVV10": 3.85, "optB88-vdW": 3.71, "RPBE": 5.37}, {"member": "CoSi(100)", "rev-vdW-DF2": 3.18, "r²SCAN+rVV10": 3.54, "optB88-vdW": 3.15, "RPBE": 4.88}, {"member": "CoSi₂(110)", "rev-vdW-DF2": 3.28, "r²SCAN+rVV10": 3.7, "optB88-vdW": 3.21, "RPBE": 4.92}, {"member": "CoSi₂(111)", "rev-vdW-DF2": 3.26, "r²SCAN+rVV10": 3.63, "optB88-vdW": 3.22, "RPBE": 4.75}, {"member": "CsCl-type RuSi(110)", "rev-vdW-DF2": 3.72, "r²SCAN+rVV10": 4.2, "optB88-vdW": 3.58, "RPBE": 5.31}, {"member": "Cu(111)", "rev-vdW-DF2": 4.17, "r²SCAN+rVV10": 4.5, "optB88-vdW": 4.1, "RPBE": 5.83}, {"member": "D0₂₃-ZrAl₃(110)", "rev-vdW-DF2": 3.52, "r²SCAN+rVV10": 4.07, "optB88-vdW": 3.46, "RPBE": 4.89}, {"member": "HfN(100)", "rev-vdW-DF2": 3.14, "r²SCAN+rVV10": 3.36, "optB88-vdW": 2.99, "RPBE": 4.58}, {"member": "HfSi(210)", "rev-vdW-DF2": 3.59, "r²SCAN+rVV10": 4.03, "optB88-vdW": 3.61, "RPBE": 5.25}, {"member": "Ir(100)", "rev-vdW-DF2": 3.0, "r²SCAN+rVV10": 3.28, "optB88-vdW": 3.02, "RPBE": 4.79}, {"member": "Ir(111)", "rev-vdW-DF2": 3.19, "r²SCAN+rVV10": 3.48, "optB88-vdW": 3.18, "RPBE": 5.11}, {"member": "Ir(211)", "rev-vdW-DF2": 2.74, "r²SCAN+rVV10": 2.89, "optB88-vdW": 2.86, "RPBE": 4.54}, {"member": "IrAl(110)", "rev-vdW-DF2": 3.57, "r²SCAN+rVV10": 4.0, "optB88-vdW": 3.56, "RPBE": 5.04}, {"member": "IrSi(011)", "rev-vdW-DF2": 2.87, "r²SCAN+rVV10": 3.19, "optB88-vdW": 2.85, "RPBE": 4.46}, {"member": "MnP-type RhSi(011)", "rev-vdW-DF2": 2.92, "r²SCAN+rVV10": 3.29, "optB88-vdW": 2.86, "RPBE": 4.5}, {"member": "Mo(110)", "rev-vdW-DF2": 2.9, "r²SCAN+rVV10": 3.21, "optB88-vdW": 2.99, "RPBE": 4.76}, {"member": "Mo(111)", "rev-vdW-DF2": 3.12, "r²SCAN+rVV10": 3.44, "optB88-vdW": 3.15, "RPBE": 4.8}, {"member": "Mo(321)", "rev-vdW-DF2": 2.56, "r²SCAN+rVV10": 2.85, "optB88-vdW": 2.6, "RPBE": 4.13}, {"member": "Mo₃Si(110)", "rev-vdW-DF2": 3.19, "r²SCAN+rVV10": 3.66, "optB88-vdW": 3.16, "RPBE": 4.81}, {"member": "Mo₅Si₃(110)", "rev-vdW-DF2": 3.3, "r²SCAN+rVV10": 3.77, "optB88-vdW": 3.27, "RPBE": 4.69}, {"member": "NbSi₂(10-12)", "rev-vdW-DF2": 3.07, "r²SCAN+rVV10": 3.47, "optB88-vdW": 3.07, "RPBE": 4.59}, {"member": "Ni(111)", "rev-vdW-DF2": 3.63, "r²SCAN+rVV10": 3.96, "optB88-vdW": 3.72, "RPBE": 5.58}, {"member": "NiAl(100)", "rev-vdW-DF2": 2.96, "r²SCAN+rVV10": 3.4, "optB88-vdW": 2.89, "RPBE": 4.36}, {"member": "NiAl(110)", "rev-vdW-DF2": 4.05, "r²SCAN+rVV10": 4.59, "optB88-vdW": 3.96, "RPBE": 5.57}, {"member": "NiSi(010)", "rev-vdW-DF2": 2.89, "r²SCAN+rVV10": 3.2, "optB88-vdW": 2.86, "RPBE": 4.47}, {"member": "NiSi(111)", "rev-vdW-DF2": 2.71, "r²SCAN+rVV10": 3.07, "optB88-vdW": 2.67, "RPBE": 4.13}, {"member": "NiSi₂(111)", "rev-vdW-DF2": 2.91, "r²SCAN+rVV10": 3.27, "optB88-vdW": 2.86, "RPBE": 4.38}, {"member": "Ni₂Al₃(10-11)", "rev-vdW-DF2": 2.99, "r²SCAN+rVV10": 3.46, "optB88-vdW": 2.93, "RPBE": 4.39}, {"member": "Pt(111)", "rev-vdW-DF2": 3.1, "r²SCAN+rVV10": 3.37, "optB88-vdW": 3.06, "RPBE": 4.93}, {"member": "PtSi(011)", "rev-vdW-DF2": 2.58, "r²SCAN+rVV10": 2.87, "optB88-vdW": 2.54, "RPBE": 4.09}, {"member": "Rh(100)", "note": "In DFT 2 of its 5 starts didn't stay whole, and the lowest of those became cyclo[CH2CH2CH2CHCH]* + H*, so this minimum may be a high and short-lived one, whose energy is no guide to how strongly the face binds it.", "rev-vdW-DF2": 3.21, "r²SCAN+rVV10": 3.49, "optB88-vdW": 3.19, "RPBE": 5.04}, {"member": "Rh(111)", "note": "In DFT 1 of its 4 starts didn't stay whole, and the lowest of those became cyclo[CH2CH2CH2CHCH]* + H*, so this minimum may be a high and short-lived one, whose energy is no guide to how strongly the face binds it.", "rev-vdW-DF2": 3.32, "r²SCAN+rVV10": 3.61, "optB88-vdW": 3.3, "RPBE": 5.16}, {"member": "Rh(211)", "rev-vdW-DF2": 2.9, "r²SCAN+rVV10": 3.14, "optB88-vdW": 2.97, "RPBE": 4.71}, {"member": "RhAl(110)", "rev-vdW-DF2": 3.76, "r²SCAN+rVV10": 4.22, "optB88-vdW": 3.77, "RPBE": 5.44}, {"member": "RuAl(100)", "rev-vdW-DF2": 3.27, "r²SCAN+rVV10": 3.87, "optB88-vdW": 3.19, "RPBE": 4.6}, {"member": "RuAl(110)", "rev-vdW-DF2": 3.19, "r²SCAN+rVV10": 3.51, "optB88-vdW": 3.32, "RPBE": 4.96}, {"member": "ScSi(010)", "rev-vdW-DF2": 3.18, "r²SCAN+rVV10": 3.65, "optB88-vdW": 3.12, "RPBE": 4.72}, {"member": "TaSi₂(10-12)", "rev-vdW-DF2": 3.16, "r²SCAN+rVV10": 3.55, "optB88-vdW": 3.17, "RPBE": 4.69}, {"member": "TiN(100)", "rev-vdW-DF2": 3.77, "r²SCAN+rVV10": 4.04, "optB88-vdW": 3.62, "RPBE": 5.37}, {"member": "TiSi(210)", "rev-vdW-DF2": 3.55, "r²SCAN+rVV10": 4.05, "optB88-vdW": 3.53, "RPBE": 5.16}, {"member": "Ti₅Si₃(0001)", "note": "It has no spin in r²SCAN+rVV10, which would make the slab a stronger magnet. Its energy includes rev-vdW-DF2's change with spin less the clean slab's, of -0.03 eV. It had the program's warning on its electronic state: changed order, unconfirmed state.", "rev-vdW-DF2": 2.16, "r²SCAN+rVV10": 2.57, "optB88-vdW": 2.23, "RPBE": 4.07}, {"member": "ZrSi₂(021)", "rev-vdW-DF2": 2.87, "r²SCAN+rVV10": 3.27, "optB88-vdW": 2.85, "RPBE": 4.41}, {"member": "hexagonal MoSi₂(10-11)", "rev-vdW-DF2": 3.13, "r²SCAN+rVV10": 3.53, "optB88-vdW": 3.1, "RPBE": 4.65}, {"member": "tetragonal MoSi₂(110)", "rev-vdW-DF2": 3.41, "r²SCAN+rVV10": 3.9, "optB88-vdW": 3.36, "RPBE": 5.08}, {"member": "tetragonal MoSi₂(112)", "rev-vdW-DF2": 2.74, "r²SCAN+rVV10": 3.15, "optB88-vdW": 2.69, "RPBE": 4.14}, {"member": "β-Mo₂N(001)", "rev-vdW-DF2": 3.09, "r²SCAN+rVV10": 3.4, "optB88-vdW": 3.04, "RPBE": 4.92}, {"member": "γ-TiAl(110)", "rev-vdW-DF2": 3.84, "r²SCAN+rVV10": 4.41, "optB88-vdW": 3.76, "RPBE": 5.17}, {"member": "δ-Ni₂Si(100)", "rev-vdW-DF2": 3.28, "r²SCAN+rVV10": 3.59, "optB88-vdW": 3.36, "RPBE": 4.97}, {"member": "ε-TaN(10-11)", "rev-vdW-DF2": 2.58, "r²SCAN+rVV10": 2.88, "optB88-vdW": 2.57, "RPBE": 4.4}, {"member": "η₂-CuAl(001)", "rev-vdW-DF2": 3.15, "r²SCAN+rVV10": 3.67, "optB88-vdW": 3.05, "RPBE": 4.59}, {"member": "θ-CuAl₂(001)", "rev-vdW-DF2": 3.42, "r²SCAN+rVV10": 3.97, "optB88-vdW": 3.34, "RPBE": 4.71}, {"member": "θ-CuAl₂(101)", "rev-vdW-DF2": 3.53, "r²SCAN+rVV10": 3.91, "optB88-vdW": 3.47, "RPBE": 4.96}], "agreement": {"margin": 0.05, "all methods but RPBE": {"on_each_member's_sign": {"agree": 59, "disagree": 0}, "on_each_pair's_order": {"agree": 1398, "disagree": 77, "too_close_to_tell": 236}}, "all methods": {"on_each_member's_sign": {"agree": 59, "disagree": 0}, "on_each_pair's_order": {"agree": 1216, "disagree": 249, "too_close_to_tell": 246}}, "r²SCAN+rVV10 against rev-vdW-DF2": {"on_each_member's_sign": {"agree": 59, "disagree": 0}, "on_each_pair's_order": {"agree": 1475, "disagree": 23, "too_close_to_tell": 213}, "mean_difference": 0.391, "mean_absolute_difference_as_percent_of_the_mean_size": 12.2, "mean_absolute_difference_in_changes_between_members_as_percent_of_their_mean_size": 26.9}, "optB88-vdW against rev-vdW-DF2": {"on_each_member's_sign": {"agree": 59, "disagree": 0}, "on_each_pair's_order": {"agree": 1479, "disagree": 13, "too_close_to_tell": 219}, "mean_difference": -0.0193, "mean_absolute_difference_as_percent_of_the_mean_size": 1.7, "mean_absolute_difference_in_changes_between_members_as_percent_of_their_mean_size": 16.8}, "RPBE against rev-vdW-DF2": {"on_each_member's_sign": {"agree": 59, "disagree": 0}, "on_each_pair's_order": {"agree": 1315, "disagree": 144, "too_close_to_tell": 252}, "mean_difference": 1.61, "mean_absolute_difference_as_percent_of_the_mean_size": 49.9, "mean_absolute_difference_in_changes_between_members_as_percent_of_their_mean_size": 48.0}}}]}